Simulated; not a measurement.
{"formula": "CaNi2O4", "space_group": "P-1", "property": "altermagnetism and spin splitting", "method": {"name": "r²SCAN+U (U = 2.4 eV on Ni)", "program": "dft", "known_error": "Its classing of a given order agreed with a second analysis for all 137 antiferromagnets in our tests, so it is as sure as the calculated order and structure."}, "notes": ["The remaining notes are on the crystal's structure and ground state.", "In our tests on oxides, the gap in r²SCAN with a U missed measured ones by 0.5 eV on average, and was about as often too wide as too narrow.", "r²SCAN+U can choose the wrong magnetic order, or give one to a crystal that really has none.", "With a U, an order of the d orbitals can distort a crystal far more than it really does."], "caution": "The crystal's structure or ground state is in some doubt; see the notes after the results.", "structure": {"cell": {"a": 3.089, "b": 4.858, "c": 5.517, "alpha": 97.78, "beta": 103.22, "gamma": 94.36}, "sites": [["Ca", "1a", 0, 0, 0], ["Ni", "2i", 0.2543, 0.7446, 0.4971], ["O", "2i", 0.1281, 0.3865, 0.3118], ["O", "2i", 0.3793, 0.0999, 0.7013]], "relaxed_in": "r²SCAN+U (U = 2.4 eV on Ni)", "starting_structure": "a calculated one from the Alexandria database"}, "values": {"is_altermagnet": false, "largest_spin_moment_within_a_sphere_μB": 0.97}, "ground_state": {"method": "r²SCAN+U", "program": "dft", "energy_above_hull_meV_per_atom": 52, "magnetic_order": "antiferromagnetic"}, "notes_on_the_results": {"notes": ["In the calculated order, spins are parallel out to 2.80 Å, and opposed in all of the Ni–Ni pairs at 2.92 Å and in all at 3.04 Å. The real crystal's pattern can be another.", "It isn't an altermagnet, since a translation takes one spin's atoms to the other's, which makes the two spins' bands the same at every k-point. None of the orders that were searched is one.", "The remaining notes are on the crystal's structure and ground state.", "The crystal's relaxation began in space group C2/m with 7 atoms in the primitive cell, and didn't keep that symmetry.", "Another structure of this formula, one from the Materials Project in space group Pnma, lies 42 meV per atom below the crystal."]}}